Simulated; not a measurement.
{"formula": "Zr6WGa2", "space_group": "P-62m", "property": "relaxed structure and formation energy", "method": {"name": "r²SCAN", "program": "dft", "known_error": "On alloys and other crystals with few anions or none in our tests, it missed measured formation enthalpies by 0.05 eV per atom and volumes by 1.5% on average. Its competing phases and elements may have used any of our builds. Put on one zero, their energies agreed within 0.13 meV per atom in nine of ten, but about one magnetic run in fifty ended in another state."}, "notes": ["The values with spin–orbit coupling rest on a further run, with no atom moved. All the others leave it out.", "The hull is built from a list of measured and predicted phases of these elements, in the same method. Most of those were relaxed by a learned potential and then loosely by DFT, which in a few left the potential's cell as it was.", "In our tests the cohesive energies of 22 transition metals missed by 0.4 eV per atom on average, and a compound carries its elements' errors in proportion.", "The states at the Fermi level are averaged over about 0.1 eV.", "A label such as Zr1 counts that element's sites, in the structure's order.", "The formation energy is relative to ω-Zr (lower in r²SCAN than its usual form), bcc W and α-Ga.", "Our list of phases has no other structure of this formula, so none was compared."], "structure": {"cell": {"a": 7.546, "c": 3.812}, "sites": [["Zr", "3f", 0.403, 0, 0], ["Zr", "3g", 0.7426, 0, 0.5], ["W", "1a", 0, 0, 0], ["Ga", "2d", "1/3", "2/3", 0.5]], "relaxed_in": "r²SCAN", "before_relaxation": {"source": "a calculated one from the Open Quantum Materials Database", "space_group": "P-62m", "cell": {"a": 7.721, "c": 3.654}, "sites": [["Zr", "3f", 0.3953, 0, 0], ["Zr", "3g", 0.7359, 0, 0.5], ["W", "1a", 0, 0, 0], ["Ga", "2d", "1/3", "2/3", 0.5]]}}, "values": {"formation_energy_eV_per_atom": -0.259, "energy_above_hull_meV_per_atom": 117, "cohesive_energy_eV_per_atom": 5.57, "band_gap_eV": 0.0, "states_at_fermi_level_per_eV_per_atom": 0.62, "unenhanced_sommerfeld_coefficient_mJ_per_K2_per_mol_of_atoms": 1.46, "density_g_per_cm3": 7.69, "volume_Å3_per_atom": 20.89, "magnetic_order": "none", "formation_energy_with_spin_orbit_eV_per_atom": -0.255, "band_gap_with_spin_orbit_eV": 0.0, "states_at_fermi_level_with_spin_orbit_per_eV_per_atom": 0.64, "dimensions_of_bonding": 3, "is_polar": false, "nearest_neighbours_Å": {"Zr–W": 2.72, "Zr–Ga": 2.85}, "neighbours": {"Zr1": "4 Ga at 2.99 Å, 1 W at 3.04 Å and 6 Zr (2 at 3.19 and 4 at 3.28 Å)", "Zr2": "2 W at 2.72 Å, 2 Ga at 2.85 Å and 8 Zr (2 at 3.19, 4 at 3.28 and 2 at 3.36 Å)", "W": "9 Zr (6 at 2.72 and 3 at 3.04 Å) [tricapped trigonal prism]", "Ga": "9 Zr (3 at 2.85 and 6 at 2.99 Å)"}, "shortest_distances_of_other_pairs_Å": {"W–W": 3.81, "Ga–Ga": 3.81}, "lowest_mixture_of_other_formulas": [{"formula": "Zr2Ga", "space_group": "I4/mcm", "share_of_atoms": 0.667, "formation_energy_eV_per_atom": -0.53, "structure_is_from": "the Materials Project"}, {"formula": "ZrW2", "space_group": "Fd-3m", "share_of_atoms": 0.167, "formation_energy_eV_per_atom": -0.135, "structure_is_from": "the Materials Project"}, {"formula": "Zr", "share_of_atoms": 0.167}], "energy_above_that_mixture_meV_per_atom": 117}, "notes_on_the_results": {"notes": ["DFT reaches this structure both by itself and after a learned potential has taken the relaxation's first steps. No distortion of lower symmetry was looked for, except any that an order of spins or orbitals brings, so the crystal may be unstable against one.", "No lower state came from starting with parallel or opposed spins."]}, "run_times": {"relaxation_and_ground_state": ["The learned potential PET-MAD, first guess at the structure, which DFT may not use (9 atoms): 12 s on 4 vCPUs (AMD EPYC).", "r²SCAN single point, 12 runs (9 atoms): from 17 s (250 k-points, light settings) to 54 s (225 k-points, spin-polarised, light settings) on 4 vCPUs (Intel Xeon), summing to 6.5 min.", "r²SCAN single point, 2 runs (18 atoms, spin-polarised, light settings): 12 s (5×5×5 k-mesh) and 25 s (162 k-points) on 16 vCPUs (AMD EPYC).", "r²SCAN relaxation, 2 runs (9 atoms): 28 s (128 k-points, 5 steps) and 74 s (250 k-points, 7 steps) on 4 vCPUs (Intel Xeon).", "r²SCAN single point with band energies (9 atoms, 270 k-points, bands at 128 k-points): 9 s on 16 vCPUs (AMD EPYC).", "r²SCAN single point with density of states (9 atoms, 128 k-points, 1,024-point k-mesh for the density of states): 38 s on 4 vCPUs (Intel Xeon).", "r²SCAN+SOC single point with density of states (9 atoms, 128 k-points, 1,024-point k-mesh for the density of states): 29 s on 16 vCPUs (Intel Xeon).", "Together these used 56 vCPU-minutes."]}}